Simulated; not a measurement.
{"formula": "YAlO3", "space_group": "Pnma", "property": "point defect", "of": {"defect": "Al vacancy"}, "method": {"name": "HSE06 supercell at one k-point, with the atoms relaxed from where r²SCAN left them after a search in PBEsol, and corrected for its size, with r²SCAN's changes of energy in a larger supercell of 200 atoms", "program": "VASP 6.6.1, with our DFT code for the band gap and the permittivities, and pydefect 0.10.1 for the correction", "known_error": "This sort of defect wasn't checked systematically, but donors' levels deeper than 0.1 eV were 0.3 eV from measured ones on average, and anion vacancies' 0.5 eV; it binds localised holes less deeply than our study in r²SCAN, by up to 2 eV in the widest gaps; those tests had no larger supercell and no relaxation in the hybrid."}, "notes": ["Charges from +3 to −3 were calculated, in a supercell of 80 atoms whose images lie 10.4 Å apart. There, at one mean-value k-point, away from Γ, VASP relaxed 64 defect structures with PBEsol, and then, with r²SCAN, the best at each charge that the defect held. A relaxation stops, often at its first step in the second functional, once it is predicted to gain under 4 meV more in the first or 8 meV in the second, and that gain is counted. One that runs out of steps may have up to 50 meV left. The size correction (after Kumagai and Oba) uses a static permittivity of 16.2 to 17.6 by axis.", "Each charge's spin was chosen at a k-point that splits degenerate levels, and in PBEsol unless another came close there, so a higher one may be the true one. Only the nearest neighbours are listed, so longer bonds may be left out.", "The remaining notes are on the crystal's structure and ground state.", "The gap in r²SCAN is typically 20 to 30% too narrow, by our tests."], "caution": "Some of these results are doubtful; see the notes after them.", "values": {"host_band_gap_eV": 7.43, "stable_charges": null, "transition_levels": [{"charges": "+3/+2", "above_valence_band_eV": null, "below_conduction_band_eV": null}, {"charges": "+2/+1", "above_valence_band_eV": null, "below_conduction_band_eV": null}, {"charges": "+1/-3", "above_valence_band_eV": null, "below_conduction_band_eV": null}]}, "structure": {"cell": {"a": 5.326, "b": 7.378, "c": 5.18}, "sites": [["Y", "4c", 0.0528, 0.25, 0.4879], ["Al", "4a", 0, 0, 0], ["O", "4c", 0.4783, 0.25, 0.584], ["O", "8d", 0.2066, 0.5443, 0.7063]], "relaxed_in": "r²SCAN", "starting_structure": "a calculated one from the Materials Project"}, "ground_state": {"method": "r²SCAN", "program": "our DFT code", "energy_above_hull_meV_per_atom": 0, "magnetic_order": "none"}, "notes_on_the_results": {"notes": ["VASP then relaxed the perfect cell and eight of the defect's structures in HSE06, on the same lattice. The perfect cell's atoms moved by up to 0.02 Å, which gained 0.04 eV, and the defect's structures were given the same moves beforehand. The valence-band top is the perfect cell's highest level, moved by r²SCAN's step from its k-point to the true top. The gap of 7.43 eV is HSE06's by our DFT code on r²SCAN's structure, plus the 0.07 eV by which relaxing widened it at the cell's k-point.", "With r²SCAN, VASP also relaxed the states that are stable or nearly so in a larger supercell, of 200 atoms whose images lie 13.8 Å apart, and corrected them likewise. That changed their energies by +0.07 eV at +1, −0.02 eV at −1, 0.00 eV at −2 and −0.04 eV at −3. HSE06 wasn't run in that cell, and its energies at those charges are given the same changes.", "As the Fermi level rises through the gap, the defect's charge seems to go from +3 to +2, then +1, then −3. (+3/+2) isn't settled, and came out 0.49 eV above the valence-band top and 6.94 eV below the conduction-band bottom. (+2/+1) isn't settled, and came out 0.55 eV above the valence-band top and 6.88 eV below the conduction-band bottom. (+1/−3) isn't settled: at a charge of 0, its hole might trap itself in so polar a crystal, and no distortion that would trap it was calculated. The charge of +1 may not be stable at all, since the state at a charge of 0 may lie lower.", "Counting from the valence-band top, the study from r²SCAN's energies, in HSE06's gap of 7.36 eV on r²SCAN's structure, has (+1/−2) unsettled at 1.24 eV; (−2/−3) at 1.84 eV. That study's energy at a charge of −2 isn't plain r²SCAN's, whose self-interaction tends to spread a carrier. The trapped hole's energy is taken from its orbital, as calculated in the same structure without that carrier. Not all of that study's levels are settled.", "At a charge of −3, its 6 nearest O (at first 1.91 Å away) move about 0.15 Å outwards. At a charge of +1, one O atom nearby moves 1.6 Å, and then has 2 O at 1.43 Å. At a charge of +2, with one unpaired electron and 66% of the atoms' spin on one O, one O atom nearby moves 1.6 Å, and then has 2 O at 1.43 Å. At a charge of +3, with two unpaired electrons and 66% of the atoms' spin on two O, one O atom nearby moves 1.4 Å towards the site, and then has 2 O at 1.43 Å.", "At a charge of −1 it can rearrange, but the best such structure that was found misses being stable by 0.19 eV where it comes nearest: one O atom nearby moves 1.0 Å, and then has 1 O at 1.47 Å.", "At a charge of −2 the run of a structure that isn't among the stable ones in r²SCAN didn't finish soundly, and is left out.", "The defect's own relaxation in HSE06 gained 0.23 eV at +3, 0.30 eV at +2, 0.09 eV at +1, 0.04 eV at −1, 0.01 eV at −2 and 0.02 eV at −3. With self-interaction taken out, the study in r²SCAN traps a hole 1.84 eV from the valence-band top, at a charge of −2. Methods can differ by half an eV or more on such a carrier, even on one structure.", "The following capture's numbers are only for information, and aren't settled, since one of its two states isn't counted as stable. At a charge of −2 the defect can capture an electron from the conduction-band bottom, which frees 6.10 eV. The atoms then move, by 2.4 amu^½ Å in mass-weighted distance, and give 1.22 eV to phonons, so the emission peaks at 4.88 eV. Of that relaxation, 0.41 eV is the correction for the cell's size, mostly for the ions' polarisation beyond it. The motion and its forces are only those within the cell. By the forces that set off that motion, the phonons' mean energy is 61 meV, and so the Huang–Rhys factor is 20. That makes the band 0.64 eV wide at half its height in the cold, and 0.70 eV at 300 K. The two states' parabolas cross 4.9 eV up, which is the classical barrier to capture without light. Any error in HSE06's gap passes into these energies. This capture is at the level (−2/−3), 1.33 eV above the valence-band top and 6.10 eV below the conduction-band bottom. That isn't among the levels above, since the state at a charge of −2 misses being stable by 0.09 eV where it comes nearest. In that state, with one unpaired electron and 67% of the atoms' spin on one O, its 6 nearest O (at first 1.91 Å away) move about 0.15 Å outwards.", "At a charge of −1 at least one starting structure didn't settle, or rearranged the whole cell, and is left out. At a charge of −1 or above, the vacancy's holes can bond the anions around it in many ways. So further starting structures brought those anions together, or moved one towards the empty site. The most promising new structures, if any, were also relaxed in r²SCAN, and count where it finds them clearly lower. A still lower one isn't ruled out.", "These further numbers aren't settled. A state at a charge of 0 isn't counted, since a carrier is held only weakly or loosely, and a distortion that wasn't calculated might trap it. If it is counted, then by HSE06's own states, at +3, +2, +1, 0, −1, −2 and −3, (+1/−3) lies 1.43 eV above the valence-band top, the metastable (0/−1) lies 1.44 eV above the valence-band top and the uncounted state at a charge of 0 misses being stable by 0.18 eV.", "HSE06 often makes so wide a gap too narrow, by a few tenths of an eV or, in the widest, by over 2 eV, so levels may lie further from one edge or both than is given, and one just inside the true gap may be missed."]}, "run_times": {"this_property": ["Our DFT code, r²SCAN single point (20 atoms, 54 k-points): 7 s on 4 vCPUs (Intel Xeon 6975P-C).", "Our DFT code, HSE06 single point with band energies (20 atoms, 24 k-points, bands at 6 k-points): 25 s on 16 vCPUs (Intel Xeon 6975P-C).", "Our DFT code, r²SCAN single point with band energies (20 atoms, 96 k-points, bands at 4 k-points): 18 s on 4 vCPUs (Intel Xeon Platinum 8488C).", "Our DFT code, r²SCAN DFPT Γ-point phonons, permittivity and Born charges with their ground state (20 atoms, 54 k-points, further k-points of its own for the field's response): 4 s on one H100 GPU.", "pydefect, finite-size charge corrections, 89 runs: 1 to 5 s each on 4 vCPUs, summing to 4.1 min.", "Its runs, timed or not, include those on the perfect crystal, and the semilocal search for the defect's structures."]}}